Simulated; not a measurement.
{"formula": "YbB6", "space_group": "Pm-3m", "property": "relaxed structure and ground state", "method": {"name": "r²SCAN", "program": "dft", "spin_orbit_shift_from": {"band gap": "r²SCAN+SOC", "formation energy": "r²SCAN+SOC"}, "in_general": "The crystal is relaxed with density functional theory in a plane-wave PAW code, using r²SCAN, a meta-GGA functional, with spin. DFT starts from a learned potential's guess (PET-MAD or PET-OMat) where that lies near the starting structure, and from the starting structure too where the guess goes far. A few collinear magnetic orders are tried wherever a moment survives, and the relaxation keeps the starting symmetry unless such an order lowers it. All this is at 0 K, for perfectly ordered crystals, without zero-point energy, spin–orbit coupling, a Hubbard U or long-range dispersion forces.", "caveats": ["r²SCAN binds trivalent Yb too weakly, by about 0.6 eV for each Yb atom beyond its usual error, and divalent YbCl₂ by 0.4, in our tests against measurement. It also puts Yb's filled 4f levels too high, which narrows the gap of a compound of divalent Yb or closes it."]}, "notes": ["r²SCAN binds trivalent Yb too weakly, by about 0.6 eV for each Yb atom beyond its usual error, and divalent YbCl₂ by 0.4, in our tests against measurement. It also puts Yb's filled 4f levels too high, which narrows the gap of a compound of divalent Yb or closes it."], "values": {"volume_Å3_per_atom": 9.92, "density_g_per_cm3": 5.69, "formation_energy_eV_per_atom": -0.491, "cohesive_energy_eV_per_atom": 6.09, "band_gap_eV": 0.0, "formation_energy_with_spin_orbit_eV_per_atom": -0.487, "band_gap_with_spin_orbit_eV": 0.0, "magnetic_order": "none"}, "structure": {"cell": {"a": 4.111}, "sites": [["Yb", "1a", 0, 0, 0], ["B", "6f", 0.2006, 0.5, 0.5]], "relaxed_in": "r²SCAN", "starting_structure": "a calculated one from the Materials Project", "before_relaxation": {"space_group": "Pm-3m", "cell": {"a": 4.128}, "sites": [["Yb", "1a", 0, 0, 0], ["B", "6f", 0.2014, 0.5, 0.5]]}}, "notes_on_the_results": {"notes": ["Relaxed YbB₆: space group Pm-3m, 7 atoms in the primitive cell, 9.92 Å³ per atom, 5.69 g/cm³", "Neighbours: Yb has 24 B at 3.02 Å. B has 5 B (1 at 1.65 and 4 at 1.74 Å) and 4 Yb at 3.02 Å.", "Formation energy: −0.491 eV per atom, from fcc Yb (space group Fm-3m) and α-rhombohedral B (space group R-3m).", "Magnetism: no moments survive from a start with parallel spins.", "Band gap (r²SCAN): none, as the valence and conduction bands overlap, by at least 0.04 eV. The density of states at the Fermi level, averaged over about 0.1 eV, is 0.25 per eV per atom.", "Band gap in r²SCAN, with spin–orbit coupling: none, or at most 0.04 eV. Without it there is none, as the valence and conduction bands overlap by at least 0.04 eV. The coupling raises the density of states at the Fermi level by 0.25 per eV per atom, to 0.50.", "In r²SCAN the coupling raises the formation energy by 0.004 eV per atom, to −0.487."]}, "run_times": {"this_calculation": ["r²SCAN single point, 5 runs (7 atoms): from 2 s (864 k-points) to 5 s (500 k-points, spin-polarised, light settings) on 4 vCPUs (AMD EPYC), summing to 16 s.", "r²SCAN relaxation (7 atoms, 256 k-points, 5 steps): 4 s on 4 vCPUs (AMD EPYC).", "r²SCAN single point with band energies, 4 runs (7 atoms, 686 k-points): from 2 s (bands at 35 k-points) to 11 s (bands at 387 k-points) on 4 vCPUs, summing to 22 s.", "r²SCAN single point with density of states (7 atoms, 256 k-points, 2,048-point k-mesh for the density of states): 6 s on 4 vCPUs (Intel Xeon).", "r²SCAN+SOC single point with density of states (7 atoms, 256 k-points, 2,048-point k-mesh for the density of states): 23 s on 16 vCPUs (Intel Xeon).", "r²SCAN+SOC single point with band energies (7 atoms, 256 k-points, bands at 12 k-points): 17 s on 4 vCPUs (Intel Xeon).", "Together these used 10 vCPU-minutes."]}}